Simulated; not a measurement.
{"material": "amorphous Ta₀.₉Ga₀.₁O₂.₄ on GaN", "family": "amorphous insulators on GaN and silicon carbide", "design": {"channel": "GaN", "host": "Ta", "guest": "Ga", "share": 0.1, "nitrogen": 0}, "what": "one cell of amorphous Ta₀.₉Ga₀.₁O₂.₄", "formula": "Ga3Ta27O72", "method": "Quenched from the melt with the learned potential PET-MAD, which also gave the vibrations, and relaxed with its cell in r²SCAN (our DFT code). The gap with vibrations is from one snapshot, so its difference from the gap at rest is noisy. A gap is at Γ. It passes over one filled level for every 20 anions, and up to as many empty ones that are spread over fewer than ten atoms. The optical permittivity is from r²SCAN in VASP.", "check_against_measurements": {"summary": "Barriers for holes were compared with 18 photoemission values from three groups, mostly of simple oxides on GaN. A change of insulator within one group's values was 0.63 eV off, against 1.03 eV for predicting no change, but among the metal oxides alone it was hardly better than predicting no change. Barriers for electrons failed the same check (1.6 eV off, no better than no change), and oxynitrides, the interface's own dipole and the other properties are unchecked.", "properties": {"barrier for holes": {"bar": "missed, with an error in a change of 0.63 eV, where 0.5 was allowed and predicting no change gives 1.03", "least_change_taken_as_resolved": "0.65 eV"}}, "failed": {"barrier for electrons": "an error in a change of 1.63 eV, against a bar of 0.50 and 1.60 for predicting no change"}}, "known_limit": "Against 12 measured cases on GaN and SiC, ten of this method's conduction edges were within about 0.8 eV, as often high as low. MgO's was about 3 eV too low, and that of an oxide of Al and Ti 1.5 eV too high. So a change in the barrier for electrons between insulators was no better than predicting none.", "caveats": ["By our own rule, a cell is partly crystallised if its cations' strongest Bragg peak is over half a perfect crystal's. Glassy ones have 0.15 to 0.4 of it, and some lie between.", "The hybrid's gaps of these glasses can miss those of real films by about 2 eV either way. Silica's is 9.9 eV against a measured 8.9 (Afanas'ev and Stesmans, 2000), and MgO's barriers on GaN are 2.3 eV for holes and 0.1 for electrons, against a measured 1.2 and 2.8 (Supardan and colleagues, 2019)."], "quench_ps": 14.1, "partly_crystallised": false, "density_g_cm3": 6.966, "optical_permittivity_zz": 4.041, "gap_ev": {"r2scan": 3.932, "hse06": 5.007, "dielectric_dependent_pbe0": 5.752, "dielectric_dependent_pbe0_with_vibrations": 5.621}, "cations": {"Ga": {"anions_around": 4.0, "median_bond_angstrom": 1.835}, "Ta": {"anions_around": 5.704, "median_bond_angstrom": 1.959}}, "largest_force_left_ev_angstrom": 0.034, "structure_from_learned_potential": {"lattice_angstrom": [[11.503, 0.0, 0.0], [0.0, 11.503, 0.0], [0.0, 0.0, 11.503]], "sites_fractional": [["O", 0.114, 0.7646, 0.0296], ["O", 0.5871, 0.1936, 0.6614], ["O", 0.8371, 0.2102, 0.8313], ["O", 0.7959, 0.0683, 0.0464], ["Ta", 0.9392, 0.1191, 0.1144], ["O", 0.031, 0.9829, 0.0912], ["O", 0.5867, 0.1222, 0.2008], ["O", 0.3983, 0.0599, 0.7438], ["O", 0.7478, 0.7387, 0.4275], ["Ta", 0.2914, 0.3153, 0.9005], ["Ga", 0.6785, 0.1708, 0.8017], ["Ta", 0.6433, 0.5894, 0.7604], ["O", 0.6353, 0.7154, 0.8685], ["O", 0.535, 0.0477, 0.4159], ["Ta", 0.1133, 0.9159, 0.9588], ["O", 0.0682, 0.1908, 0.2254], ["O", 0.9919, 0.1395, 0.6697], ["Ta", 0.8132, 0.3757, 0.8926], ["O", 0.3919, 0.3204, 0.7661], ["O", 0.6033, 0.0701, 0.907], ["O", 0.0248, 0.0302, 0.8729], ["O", 0.3913, 0.1784, 0.9496], ["O", 0.1585, 0.5292, 0.108], ["O", 0.8307, 0.4236, 0.0433], ["Ta", 0.9899, 0.4831, 0.4978], ["O", 0.17, 0.2308, 0.823], ["Ta", 0.0512, 0.7666, 0.3737], ["Ta", 0.3834, 0.9293, 0.645], ["O", 0.4612, 0.281, 0.4869], ["O", 0.5035, 0.3218, 0.242], ["O", 0.5954, 0.504, 0.1193], ["O", 0.3029, 0.6734, 0.9189], ["O", 0.9671, 0.6362, 0.4292], ["O", 0.8462, 0.1734, 0.2409], ["Ta", 0.01, 0.1864, 0.8247], ["Ta", 0.1302, 0.8458, 0.6556], ["O", 0.7925, 0.6431, 0.1879], ["Ga", 0.4508, 0.7248, 0.2112], ["Ta", 0.1955, 0.5159, 0.2735], ["Ta", 0.6379, 0.0242, 0.088], ["O", 0.1411, 0.9186, 0.3565], ["O", 0.9182, 0.1557, 0.454], ["Ta", 0.1608, 0.616, 0.9704], ["O", 0.3606, 0.8424, 0.2632], ["O", 0.7731, 0.394, 0.2792], ["Ta", 0.8114, 0.2682, 0.3702], ["Ta", 0.5975, 0.6656, 0.4631], ["Ta", 0.6349, 0.0596, 0.5502], ["Ta", 0.2217, 0.208, 0.1956], ["O", 0.979, 0.2216, 0.0002], ["O", 0.4425, 0.8633, 0.8229], ["O", 0.6711, 0.2142, 0.4303], ["O", 0.4392, 0.7069, 0.5051], ["O", 0.3931, 0.4874, 0.5967], ["O", 0.7623, 0.9876, 0.4775], ["O", 0.7813, 0.5182, 0.8183], ["O", 0.0671, 0.4481, 0.3438], ["O", 0.0908, 0.8254, 0.8111], ["O", 0.7661, 0.0695, 0.6728], ["O", 0.2145, 0.2582, 0.0463], ["O", 0.342, 0.1502, 0.3301], ["O", 0.1356, 0.6825, 0.2705], ["Ta", 0.0722, 0.4941, 0.7421], ["Ta", 0.4847, 0.3522, 0.6367], ["O", 0.1498, 0.7453, 0.5162], ["Ta", 0.2898, 0.9682, 0.3263], ["O", 0.4902, 0.9577, 0.047], ["O", 0.9579, 0.5627, 0.6457], ["O", 0.6122, 0.4377, 0.6768], ["O", 0.2521, 0.0452, 0.1787], ["O", 0.992, 0.9065, 0.5738], ["O", 0.4854, 0.7202, 0.0593], ["O", 0.3739, 0.5791, 0.2245], ["O", 0.0985, 0.4054, 0.5937], ["O", 0.9775, 0.368, 0.8138], ["O", 0.2092, 0.9807, 0.6611], ["O", 0.9166, 0.8312, 0.2957], ["O", 0.5974, 0.5183, 0.428], ["O", 0.278, 0.3702, 0.2421], ["O", 0.033, 0.5991, 0.8707], ["Ta", 0.426, 0.0293, 0.908], ["Ta", 0.502, 0.1964, 0.3513], ["O", 0.6552, 0.671, 0.6245], ["O", 0.2512, 0.5582, 0.4268], ["O", 0.3004, 0.7825, 0.6633], ["O", 0.3461, 0.96, 0.4867], ["Ta", 0.4672, 0.7198, 0.9008], ["O", 0.6633, 0.3174, 0.8828], ["Ta", 0.4519, 0.4471, 0.1544], ["Ta", 0.306, 0.6226, 0.5647], ["O", 0.6964, 0.8953, 0.1719], ["Ga", 0.7497, 0.4927, 0.1603], ["O", 0.2008, 0.456, 0.8765], ["O", 0.5495, 0.9371, 0.6148], ["O", 0.2635, 0.9669, 0.9454], ["O", 0.1982, 0.5913, 0.6881], ["Ta", 0.8984, 0.046, 0.5687], ["O", 0.4813, 0.5811, 0.8055], ["O", 0.3888, 0.4105, 0.0129], ["O", 0.8693, 0.3799, 0.4868], ["Ta", 0.7612, 0.7749, 0.2702], ["O", 0.5822, 0.7304, 0.2985]]}, "structure_after_r2scan": {"lattice_angstrom": [[11.711, 0.062, -0.343], [0.062, 11.215, -0.403], [-0.343, -0.403, 11.363]], "sites_fractional": [["O", 0.1559, 0.7758, 0.0317], ["O", 0.584, 0.1756, 0.6561], ["O", 0.8305, 0.205, 0.8061], ["O", 0.8051, 0.0684, 0.0377], ["Ta", 0.9522, 0.1253, 0.0911], ["O", 0.0205, 0.9731, 0.1036], ["O", 0.6505, 0.1494, 0.2235], ["O", 0.4208, 0.0192, 0.7348], ["O", 0.7438, 0.7253, 0.4619], ["Ta", 0.2914, 0.306, 0.8704], ["Ga", 0.6725, 0.1652, 0.8031], ["Ta", 0.6557, 0.5753, 0.7821], ["O", 0.66, 0.692, 0.9114], ["O", 0.5222, 0.0406, 0.3865], ["Ta", 0.1416, 0.934, 0.9904], ["O", 0.0852, 0.2064, 0.1944], ["O", 0.9826, 0.0865, 0.6806], ["Ta", 0.8196, 0.3654, 0.9156], ["O", 0.3818, 0.3081, 0.7336], ["O", 0.6139, 0.0624, 0.9084], ["O", 0.0472, 0.0768, 0.9309], ["O", 0.404, 0.1853, 0.9132], ["O", 0.1645, 0.5324, 0.0945], ["O", 0.814, 0.4425, 0.0642], ["Ta", 0.9966, 0.4806, 0.4816], ["O", 0.161, 0.2284, 0.7937], ["Ta", 0.0528, 0.7838, 0.3886], ["Ta", 0.3753, 0.9091, 0.6135], ["O", 0.4635, 0.2944, 0.4629], ["O", 0.4709, 0.2807, 0.1949], ["O", 0.5723, 0.4958, 0.1309], ["O", 0.3323, 0.6602, 0.9368], ["O", 0.985, 0.641, 0.4395], ["O", 0.8787, 0.186, 0.2303], ["Ta", 0.0036, 0.1893, 0.8176], ["Ta", 0.1331, 0.8347, 0.6735], ["O", 0.7589, 0.6522, 0.2268], ["Ga", 0.4504, 0.7256, 0.2361], ["Ta", 0.1929, 0.5299, 0.2687], ["Ta", 0.6584, 0.0327, 0.0978], ["O", 0.1281, 0.934, 0.3442], ["O", 0.894, 0.1289, 0.4554], ["Ta", 0.1849, 0.6148, 0.9634], ["O", 0.3372, 0.8344, 0.2581], ["O", 0.7271, 0.3802, 0.2845], ["Ta", 0.7941, 0.2506, 0.3525], ["Ta", 0.5882, 0.6917, 0.4972], ["Ta", 0.626, 0.0455, 0.5335], ["Ta", 0.2351, 0.2088, 0.1699], ["O", 0.9496, 0.26, 0.9881], ["O", 0.4796, 0.848, 0.8698], ["O", 0.6645, 0.2034, 0.4406], ["O", 0.4199, 0.7356, 0.5341], ["O", 0.3865, 0.5007, 0.6146], ["O", 0.7411, 0.9571, 0.4444], ["O", 0.7974, 0.5016, 0.8266], ["O", 0.0738, 0.4512, 0.3293], ["O", 0.0906, 0.8654, 0.8291], ["O", 0.7606, 0.0351, 0.6496], ["O", 0.2272, 0.2459, 0.0164], ["O", 0.3417, 0.144, 0.3029], ["O", 0.1216, 0.6867, 0.2717], ["Ta", 0.0541, 0.4989, 0.7386], ["Ta", 0.4792, 0.3575, 0.6232], ["O", 0.1834, 0.7681, 0.5044], ["Ta", 0.2747, 0.9737, 0.3106], ["O", 0.4977, 0.01, 0.074], ["O", 0.9335, 0.5393, 0.6327], ["O", 0.6146, 0.4255, 0.674], ["O", 0.2317, 0.0281, 0.1447], ["O", 0.9964, 0.8718, 0.5598], ["O", 0.5107, 0.7358, 0.0971], ["O", 0.3695, 0.5814, 0.226], ["O", 0.1133, 0.4248, 0.5867], ["O", 0.9794, 0.3678, 0.8043], ["O", 0.2118, 0.9687, 0.6526], ["O", 0.905, 0.8396, 0.3298], ["O", 0.5635, 0.5445, 0.4432], ["O", 0.2771, 0.376, 0.2277], ["O", 0.045, 0.6178, 0.8666], ["Ta", 0.4407, 0.0221, 0.9076], ["Ta", 0.5129, 0.1936, 0.3331], ["O", 0.6431, 0.6772, 0.6608], ["O", 0.2604, 0.5626, 0.4253], ["O", 0.3042, 0.7825, 0.6985], ["O", 0.3334, 0.9801, 0.4722], ["Ta", 0.4952, 0.7052, 0.937], ["O", 0.6702, 0.3113, 0.9002], ["Ta", 0.431, 0.435, 0.1468], ["Ta", 0.2934, 0.6324, 0.5773], ["O", 0.6998, 0.9029, 0.1834], ["Ga", 0.7245, 0.4975, 0.1801], ["O", 0.2034, 0.4623, 0.8445], ["O", 0.5445, 0.9159, 0.578], ["O", 0.2855, 0.9739, 0.9356], ["O", 0.1549, 0.6402, 0.673], ["Ta", 0.8866, 0.0096, 0.5526], ["O", 0.5051, 0.5572, 0.8317], ["O", 0.3724, 0.4184, 0.9947], ["O", 0.8881, 0.362, 0.4487], ["Ta", 0.7466, 0.7951, 0.3138], ["O", 0.5679, 0.7714, 0.3417]]}, "run_times": ["r²SCAN and HSE06 on the channel's crystal in our DFT code (4 atoms): 11 s on 16 vCPUs (Intel Xeon).", "melt, quench and vibrations of the glass with PET-MAD, 6 runs (102 atoms): 1,835 to 2,426 s each on 4 vCPUs (AMD EPYC).", "r²SCAN relaxation of the glass in our DFT code, 6 runs (102 atoms): 229 to 603 s each on 16 vCPUs (AMD EPYC).", "levels of the glass in our DFT code, once with HSE06 and twice with dielectric-dependent PBE0, 6 runs (102 atoms): 253 to 460 s each on 16 vCPUs (AMD EPYC, Intel Xeon).", "melt and quench of the insulator on the channel with PET-MAD, 10 runs (279 atoms): 1,104 to 1,583 s each on 16 vCPUs (AMD EPYC).", "r²SCAN relaxation of the stack in our DFT code, 10 runs (369 atoms): 309 to 1,101 s each on 16 vCPUs (AMD EPYC, Intel Xeon)."]}